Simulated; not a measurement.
{"formula": "Ag3RhF6", "space_group": "C2/m", "property": "electronic permittivity and Born charges", "method": {"name": "HSE06 perturbation theory, with the ions held, on the structure from r²SCAN", "program": "dft", "known_error": "In our tests of HSE06 on 19 crystals without moments, the electronic permittivity was typically 2% from the measured one, and at worst 35% too low."}, "notes": ["The indices and the reflectance, at normal incidence, hold well below the gap and above the vibrations, and the polarisability is by Clausius and Mossotti's relation. A single permittivity is a mean over directions, and the single index and the reflectance follow from the mean electronic permittivity. The principal indices are listed lowest first, and the birefringence is their spread.", "Tensors have x along a and y in the plane of a and b, and a Born tensor is that of the atom at its site's listed position, with a row for each direction of the field. An element's sites are numbered in the structure's order.", "The structure's stability wasn't tested in HSE06.", "The remaining notes are on the crystal's structure and ground state.", "r²SCAN puts Cu's and Ag's filled d levels too high, so such a compound's gap is typically 1 to 2 eV too narrow, and can close."], "caution": "Some of these results are doubtful; see the notes after them.", "values": {"electronic_permittivity": 3.2, "refractive_index": 1.79, "principal_refractive_indices": [1.769, 1.771, 1.825], "birefringence": 0.056, "reflectance_below_the_gap": 0.08, "electronic_polarisability_Å3_per_formula_unit": 13.9, "electronic_permittivity_tensor": [[3.18, 0, -0.09], [0, 3.14, 0], [-0.09, 0, 3.28]], "born_charges_e": [{"site": "Ag1", "mean": 1.44, "tensor": [[1.46, 0, -0.04], [0, 1.25, 0], [-0.11, 0, 1.61]]}, {"site": "Ag2", "mean": 1.41, "tensor": [[1.39, 0, -0.27], [0, 1.29, 0], [-0.18, 0, 1.54]]}, {"site": "Rh", "mean": 2.81, "tensor": [[2.74, 0, -0.18], [0, 2.63, 0], [0.04, 0, 3.08]]}, {"site": "F1", "mean": -1.14, "tensor": [[-1.69, 0, -0.21], [0, -0.63, 0], [-0.12, 0, -1.11]]}, {"site": "F2", "mean": -1.19, "tensor": [[-0.9, -0.03, 0.29], [0.01, -1.3, 0.59], [0.17, 0.57, -1.39]]}]}, "structure": {"cell": {"a": 9.746, "b": 5.559, "c": 6.318, "beta": 126.3}, "sites": [["Ag", "2a", 0, 0, 0], ["Ag", "4i", 0.3005, 0, 0.8139], ["Rh", "2d", 0, 0.5, 0.5], ["F", "4i", 0.2717, 0, 0.4261], ["F", "8j", 0.0796, 0.2585, 0.7804]], "relaxed_in": "r²SCAN", "starting_structure": "a calculated one from the Alexandria database"}, "ground_state": {"method": "r²SCAN", "program": "dft", "energy_above_hull_meV_per_atom": 0, "magnetic_order": "none"}, "notes_on_the_results": {"notes": ["Where the gap without exact exchange is narrow or closed, as it is here, HSE06's electronic permittivity can be far off."]}, "run_times": {"this_property": ["HSE06 single point (10 atoms, 4×4×4 k-mesh): 16 s on 16 vCPUs (AMD EPYC).", "HSE06 DFPT permittivity and Born charges with their ground state (10 atoms, 4×4×4 k-mesh, further k-points of its own for the field's response): 98 s on 16 vCPUs (AMD EPYC).", "Together these used 30 vCPU-minutes."]}}